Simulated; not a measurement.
{"formula": "NbO2", "space_group": "P2_1/c", "property": "infrared spectrum", "method": {"name": "r²SCAN, from the harmonic vibrations at Γ and the Born charges", "program": "dft", "known_error": "In our tests of r²SCAN on 200 measured infrared and Raman lines of 41 crystals, half of the frequencies were within 1.6% and nine in ten within 7%, soft ones worst, but no intensity was compared with a measurement."}, "notes": ["By symmetry, the optical modes are 18Ag + 18Bg, seen in Raman spectra alone; and 17Au + 16Bu, seen in infrared spectra alone.", "Only a few kinds of bond are examined in naming a mode's motion, so it may also stretch others.", "The lines are at their harmonic, transverse frequencies. Stability away from Γ wasn't calculated. Intensities are areas, averaged over directions and for a mole of the formula as it's written. A relative one has the largest as 100, and is null where symmetry forbids the line. Brackets give the direction of the field that is absorbed. Only the main shares of the kinetic energy are given."], "caution": "The crystal's structure or ground state is in some doubt; see the notes after the results.", "values": {"infrared_active_lines": 33, "strongest_line_cm-1": 456, "its_intensity_km_per_mol": 789, "total_intensity_km_per_mol": 4499, "highest_polar_longitudinal_frequency_cm-1": 743, "lines": [{"frequency_cm-1": 106, "symmetry": "Ag", "relative_intensity": null, "raman_active": true, "kinetic_energy": "Nb 75%, O 25%"}, {"frequency_cm-1": 127, "symmetry": "Bg", "relative_intensity": null, "raman_active": true, "kinetic_energy": "Nb 66%, O 34%"}, {"frequency_cm-1": 127, "symmetry": "Ag", "relative_intensity": null, "raman_active": true, "kinetic_energy": "Nb 89%"}, {"frequency_cm-1": 134, "symmetry": "Bu (⊥ b)", "relative_intensity": 0, "raman_active": false, "kinetic_energy": "Nb 77%, O 23%"}, {"frequency_cm-1": 140, "symmetry": "Au (∥ b)", "relative_intensity": 1, "raman_active": false, "kinetic_energy": "Nb 68%, O 32%"}, {"frequency_cm-1": 144, "symmetry": "Bu (⊥ b)", "relative_intensity": 37, "raman_active": false, "kinetic_energy": "O 50%, Nb 50%"}, {"frequency_cm-1": 151, "symmetry": "Bg", "relative_intensity": null, "raman_active": true, "kinetic_energy": "Nb 83%, O 17%"}, {"frequency_cm-1": 164, "symmetry": "Ag", "relative_intensity": null, "raman_active": true, "kinetic_energy": "Nb 82%, O 18%"}, {"frequency_cm-1": 175, "symmetry": "Bu (⊥ b)", "relative_intensity": 29, "raman_active": false, "kinetic_energy": "O 86%"}, {"frequency_cm-1": 178, "symmetry": "Bg", "relative_intensity": null, "raman_active": true, "kinetic_energy": "Nb 74%, O 26%"}, {"frequency_cm-1": 186, "symmetry": "Ag", "relative_intensity": null, "raman_active": true, "kinetic_energy": "O 78%, Nb 22%"}, {"frequency_cm-1": 190, "symmetry": "Au (∥ b)", "relative_intensity": 4, "raman_active": false, "kinetic_energy": "Nb 60%, O 40%"}, {"frequency_cm-1": 192, "symmetry": "Bg", "relative_intensity": null, "raman_active": true, "kinetic_energy": "O 54%, Nb 46%"}, {"frequency_cm-1": 202, "symmetry": "Au (∥ b)", "relative_intensity": 1, "raman_active": false, "kinetic_energy": "Nb 55%, O 45%"}, {"frequency_cm-1": 221, "symmetry": "Au (∥ b)", "relative_intensity": 0, "raman_active": false, "kinetic_energy": "O 78%, Nb 22%"}, {"frequency_cm-1": 222, "symmetry": "Bg", "relative_intensity": null, "raman_active": true, "kinetic_energy": "Nb 63%, O 37%"}, {"frequency_cm-1": 227, "symmetry": "Ag", "relative_intensity": null, "raman_active": true, "kinetic_energy": "O 61%, Nb 39%"}, {"frequency_cm-1": 234, "symmetry": "Bu (⊥ b)", "relative_intensity": 27, "raman_active": false, "kinetic_energy": "Nb 63%, O 37%"}, {"frequency_cm-1": 239, "symmetry": "Au (∥ b)", "relative_intensity": 0, "raman_active": false, "kinetic_energy": "Nb 91%"}, {"frequency_cm-1": 244, "symmetry": "Bg", "relative_intensity": null, "raman_active": true, "kinetic_energy": "Nb 64%, O 36%"}, {"frequency_cm-1": 248, "symmetry": "Ag", "relative_intensity": null, "raman_active": true, "kinetic_energy": "O 80%, Nb 20%"}, {"frequency_cm-1": 258, "symmetry": "Au (∥ b)", "relative_intensity": 2, "raman_active": false, "kinetic_energy": "Nb 56%, O 44%"}, {"frequency_cm-1": 261, "symmetry": "Bg", "relative_intensity": null, "raman_active": true, "kinetic_energy": "O 53%, Nb 47%"}, {"frequency_cm-1": 270, "symmetry": "Ag", "relative_intensity": null, "raman_active": true, "kinetic_energy": "Nb 53%, O 47%"}, {"frequency_cm-1": 274, "symmetry": "Bu (⊥ b)", "relative_intensity": 18, "raman_active": false, "kinetic_energy": "O 65%, Nb 35%"}, {"frequency_cm-1": 277, "symmetry": "Au (∥ b)", "relative_intensity": 0, "raman_active": false, "kinetic_energy": "O 63%, Nb 37%"}, {"frequency_cm-1": 288, "symmetry": "Ag", "relative_intensity": null, "raman_active": true, "kinetic_energy": "Nb 72%, O 28%"}, {"frequency_cm-1": 290, "symmetry": "Au (∥ b)", "relative_intensity": 0, "raman_active": false, "kinetic_energy": "Nb 63%, O 37%"}, {"frequency_cm-1": 294, "symmetry": "Bu (⊥ b)", "relative_intensity": 10, "raman_active": false, "kinetic_energy": "Nb 51%, O 49%"}, {"frequency_cm-1": 307, "symmetry": "Ag", "relative_intensity": null, "raman_active": true, "kinetic_energy": "Nb 60%, O 40%"}, {"frequency_cm-1": 311, "symmetry": "Bg", "relative_intensity": null, "raman_active": true, "kinetic_energy": "O 88%"}, {"frequency_cm-1": 324, "symmetry": "Au (∥ b)", "relative_intensity": 37, "raman_active": false, "kinetic_energy": "O 85%, Nb 15%"}, {"frequency_cm-1": 325, "symmetry": "Bu (⊥ b)", "relative_intensity": 26, "raman_active": false, "kinetic_energy": "Nb 76%, O 24%"}, {"frequency_cm-1": 327, "symmetry": "Bg", "relative_intensity": null, "raman_active": true, "kinetic_energy": "O 61%, Nb 39%"}, {"frequency_cm-1": 342, "symmetry": "Ag", "relative_intensity": null, "raman_active": true, "kinetic_energy": "O 93%"}, {"frequency_cm-1": 361, "symmetry": "Bu (⊥ b)", "relative_intensity": 15, "raman_active": false, "kinetic_energy": "O 70%, Nb 30%"}, {"frequency_cm-1": 367, "symmetry": "Au (∥ b)", "relative_intensity": 3, "raman_active": false, "kinetic_energy": "O 93%"}, {"frequency_cm-1": 370, "symmetry": "Bg", "relative_intensity": null, "raman_active": true, "kinetic_energy": "Nb 52%, O 48%"}, {"frequency_cm-1": 373, "symmetry": "Ag", "relative_intensity": null, "raman_active": true, "kinetic_energy": "O 74%, Nb 26%", "motion": "stretches Nb–O"}, {"frequency_cm-1": 388, "symmetry": "Au (∥ b)", "relative_intensity": 7, "raman_active": false, "kinetic_energy": "O 87%"}, {"frequency_cm-1": 400, "symmetry": "Bu (⊥ b)", "relative_intensity": 6, "raman_active": false, "kinetic_energy": "O 96%"}, {"frequency_cm-1": 411, "symmetry": "Ag", "relative_intensity": null, "raman_active": true, "kinetic_energy": "O 75%, Nb 25%"}, {"frequency_cm-1": 419, "symmetry": "Bg", "relative_intensity": null, "raman_active": true, "kinetic_energy": "O 98%", "motion": "stretches Nb–O"}, {"frequency_cm-1": 426, "symmetry": "Au (∥ b)", "relative_intensity": 25, "raman_active": false, "kinetic_energy": "O 93%", "motion": "stretches Nb–O"}, {"frequency_cm-1": 431, "symmetry": "Bg", "relative_intensity": null, "raman_active": true, "kinetic_energy": "O 97%"}, {"frequency_cm-1": 443, "symmetry": "Bu (⊥ b)", "relative_intensity": 16, "raman_active": false, "kinetic_energy": "O 97%"}, {"frequency_cm-1": 450, "symmetry": "Bu (⊥ b)", "relative_intensity": 58, "raman_active": false, "kinetic_energy": "O 84%, Nb 16%", "motion": "stretches Nb–O"}, {"frequency_cm-1": 456, "symmetry": "Bu (⊥ b)", "relative_intensity": 100, "raman_active": false, "kinetic_energy": "O 94%", "motion": "stretches Nb–O"}, {"frequency_cm-1": 457, "symmetry": "Ag", "relative_intensity": null, "raman_active": true, "kinetic_energy": "O 96%"}, {"frequency_cm-1": 470, "symmetry": "Bg", "relative_intensity": null, "raman_active": true, "kinetic_energy": "O 86%", "motion": "stretches Nb–O"}, {"frequency_cm-1": 522, "symmetry": "Bg", "relative_intensity": null, "raman_active": true, "kinetic_energy": "O 88%", "motion": "stretches Nb–O"}, {"frequency_cm-1": 534, "symmetry": "Ag", "relative_intensity": null, "raman_active": true, "kinetic_energy": "O 88%", "motion": "stretches Nb–O"}, {"frequency_cm-1": 541, "symmetry": "Au (∥ b)", "relative_intensity": 3, "raman_active": false, "kinetic_energy": "O 95%", "motion": "stretches Nb–O"}, {"frequency_cm-1": 543, "symmetry": "Bu (⊥ b)", "relative_intensity": 33, "raman_active": false, "kinetic_energy": "O 87%", "motion": "stretches Nb–O"}, {"frequency_cm-1": 549, "symmetry": "Au (∥ b)", "relative_intensity": 0, "raman_active": false, "kinetic_energy": "O 88%", "motion": "stretches Nb–O"}, {"frequency_cm-1": 556, "symmetry": "Ag", "relative_intensity": null, "raman_active": true, "kinetic_energy": "O 98%", "motion": "stretches Nb–O"}, {"frequency_cm-1": 564, "symmetry": "Bg", "relative_intensity": null, "raman_active": true, "kinetic_energy": "O 93%", "motion": "stretches Nb–O"}, {"frequency_cm-1": 600, "symmetry": "Bu (⊥ b)", "relative_intensity": 38, "raman_active": false, "kinetic_energy": "O 94%", "motion": "stretches Nb–O"}, {"frequency_cm-1": 609, "symmetry": "Ag", "relative_intensity": null, "raman_active": true, "kinetic_energy": "O 95%", "motion": "stretches Nb–O"}, {"frequency_cm-1": 613, "symmetry": "Bg", "relative_intensity": null, "raman_active": true, "kinetic_energy": "O 94%", "motion": "stretches Nb–O"}, {"frequency_cm-1": 622, "symmetry": "Au (∥ b)", "relative_intensity": 0, "raman_active": false, "kinetic_energy": "O 98%", "motion": "stretches Nb–O"}, {"frequency_cm-1": 630, "symmetry": "Bu (⊥ b)", "relative_intensity": 49, "raman_active": false, "kinetic_energy": "O 94%", "motion": "stretches Nb–O"}, {"frequency_cm-1": 652, "symmetry": "Ag", "relative_intensity": null, "raman_active": true, "kinetic_energy": "O 98%", "motion": "stretches Nb–O"}, {"frequency_cm-1": 669, "symmetry": "Au (∥ b)", "relative_intensity": 19, "raman_active": false, "kinetic_energy": "O 96%", "motion": "stretches Nb–O"}, {"frequency_cm-1": 686, "symmetry": "Bg", "relative_intensity": null, "raman_active": true, "kinetic_energy": "O 99%", "motion": "stretches Nb–O"}, {"frequency_cm-1": 708, "symmetry": "Ag", "relative_intensity": null, "raman_active": true, "kinetic_energy": "O 96%", "motion": "stretches Nb–O"}, {"frequency_cm-1": 715, "symmetry": "Bg", "relative_intensity": null, "raman_active": true, "kinetic_energy": "O 91%", "motion": "stretches Nb–O"}, {"frequency_cm-1": 719, "symmetry": "Au (∥ b)", "relative_intensity": 5, "raman_active": false, "kinetic_energy": "O 90%", "motion": "stretches Nb–O"}, {"frequency_cm-1": 742, "symmetry": "Bu (⊥ b)", "relative_intensity": 0, "raman_active": false, "kinetic_energy": "O 99%", "motion": "stretches Nb–O"}]}, "structure": {"cell": {"a": 5.663, "b": 5.284, "c": 9.724, "beta": 93.97}, "sites": [["Nb", "4e", 0.1252, 0.0908, 0.3745], ["Nb", "4e", 0.3751, 0.6614, 0.3697], ["O", "4e", 0.1078, 0.0347, 0.7721], ["O", "4e", 0.1537, 0.694, 0.0101], ["O", "4e", 0.3604, 0.1974, 0.9884], ["O", "4e", 0.4168, 0.5184, 0.7669]], "relaxed_in": "r²SCAN", "starting_structure": "a guess, made by putting other elements into another crystal's structure, and relaxing or resizing it with learned potentials"}, "ground_state": {"method": "r²SCAN", "program": "dft", "energy_above_hull_meV_per_atom": 38, "magnetic_order": "none"}, "notes_on_the_results": {"notes": ["The Born charges, as means over directions and each element's atoms, are 5.18 for Nb and −2.59 for O. A line's dipole needn't follow from the mean Born charges, since their principal values run from 2.52 to 7.03 for Nb and from −5.56 to −0.75 for O.", "The remaining notes are on the crystal's structure and ground state.", "The crystal lies 38 meV per atom above another structure of this formula, one from the Materials Project in space group I4_1/a.", "In r²SCAN, a gap as narrow as this crystal's is often half the real one, or less."]}, "run_times": {"this_property": ["r²SCAN DFPT Γ-point phonons, permittivity and Born charges with their ground state (24 atoms, 144 k-points, further k-points of its own for the field's response): 8.4 min on 16 vCPUs (Intel Xeon)."]}}